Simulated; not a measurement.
{"formula": "Sc5Si3", "space_group": "P6_3/mcm", "property": "surface energy and work function", "of": {"face": "(0 0 0 1)", "terminations": ["Sc3Si3, with 2 Sc at 1.46 Å beneath it as cut", "2 Sc, with Sc3Si3 at 1.46 Å beneath it as cut"]}, "method": {"name": "r²SCAN on a slab", "program": "dft", "known_error": "In our r²SCAN tests, work functions were 0.2 eV too low on average and up to 0.7 (37 faces of 16 crystals), and five elements' mean surface energies within 21% of measurement; compounds' are untested."}, "notes": ["The surface stress is rough: in our test on one face of a metal, it went from 0.8 to 1.9 N/m with the mesh and the thickness.", "The cut breaks 26.0 Sc–Sc (2.92 to 3.49 Å) and 22.3 Sc–Si (2.83 to 3.15 Å) bonds per nm², for the two new faces together.", "The slab's two sides differ, so its energy and stress are their means, and any pair of numbers is in the order of the terminations.", "The slab is bare and stoichiometric. A learned potential (PET-OMat) chose its cut and starting positions, from which r²SCAN relaxed it, with its middle held. A reconstruction may have been missed, and no other thickness was tried."], "caution": "The crystal's structure or ground state is in some doubt; see the notes after the results.", "structure": {"cell": {"a": 7.888, "c": 5.834}, "sites": [["Sc", "4d", "1/3", "2/3", 0], ["Sc", "6g", 0.242, 0, 0.25], ["Si", "6g", 0.6057, 0, 0.25]], "relaxed_in": "r²SCAN", "starting_structure": "a calculated one from the Materials Project", "slab": {"atoms": 32, "thickness_A": 11.7, "surface_cell": {"a": 7.89, "b": 7.89, "gamma": 120.0}}}, "values": {"mean_surface_energy_J_per_m2": 1.45, "work_function_eV": [4.16, 2.38], "mean_tensile_surface_stress_averaged_over_directions_N_per_m": 0.2, "outer_atoms_move_out_from_slab_middle_A": [{"Sc": -0.16, "Si": -0.15}, {"Sc": -0.03}]}, "ground_state": {"method": "r²SCAN", "program": "dft", "energy_above_hull_meV_per_atom": 0, "magnetic_order": "none"}, "notes_on_the_results": {"notes": ["Another cut of this face gives 1.43 J/m².", "The remaining notes are on the crystal's structure and ground state.", "Learned potentials relaxed some other structures of this formula and put them higher, and DFT didn't calculate them, so one may still be lower."]}, "run_times": {"this_property": ["The learned potential PET-OMat, first guess at the structure, which DFT may not use (16 atoms): 9 s on 4 vCPUs (Intel Xeon).", "The learned potential PET-OMat, screening and relaxations of candidate slabs, 3 runs (at most 112 atoms): from 62 s (1 face) to 4.8 min (12 faces) on 16 vCPUs (AMD EPYC), summing to 7.4 min.", "r²SCAN relaxation in a fixed cell, 6 runs (cell with vacuum): from 81 s (32 atoms, 25 k-points, 4 steps) to 43 min (96 atoms, 12 k-points, 8 steps) on 16 vCPUs, summing to 73 min.", "r²SCAN single point, 10 runs: from 11 s (16 atoms, 588 k-points) to 19 min (96 atoms, 24 k-points, cell with vacuum) on 16 vCPUs (Intel Xeon), summing to 31 min.", "Together these used 30 vCPU-hours.", "These runs were for 6 cuts of its faces together."]}}